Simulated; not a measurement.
{"step": "Ir(cyclo[CCHCHCHCH])(cod)* → Ir(cod)* + cyclo[CCHCHCHCH]*", "abbreviations": {"cod": "1,5-cyclooctadiene, C8H12"}, "face": "Ir(100)", "about": "Part of a network of reactions for the thermal atomic layer deposition of Ir on itself. The slab was cut from the crystal at rev-vdW-DF2's lattice (a = 3.859 Å), and is 7.7 Å thick, with its lowest 60% of atoms held. In rev-vdW-DF2 its surface energy is 22% above that of the lowest face that was tried, (111). In rev-vdW-DF2's tests of this slab with Cl, CO and an adatom, a finer k-mesh than the energies' moved an energy of adsorption by up to 0.009 eV (0.5%), a wider cell (where the site was the same) by 0.02 eV (0.9%), and more held layers by 0.06 eV (3.3%), where the percentages are of those energies' mean size. This face is as it was cut. A real clean Ir(100) takes on a denser, nearly hexagonal top layer, which many adsorbates undo, and which wasn't calculated.", "method": "Plane-wave PAW DFT in our DFT code. rev-vdW-DF2 made the structures and vibrations, from starts that learned potentials proposed, and r²SCAN+rVV10, optB88-vdW and RPBE are single points on those structures. optB88-vdW is close kin to rev-vdW-DF2, so their agreement shows little, and RPBE has no dispersion, so it binds large fragments too weakly. A star marks what is adsorbed. Each fragment is alone in its cell on a clean face, where a film that grows is crowded and rough. Energies are electronic, with no zero-point energy unless they say so. The slab is Ir125, with its lowest 75 atoms held, in a cell of 1.86 nm² by 27.5 Å, with a dipole correction. Its k-mesh is 2×2 shifted for structures and 3×3 shifted for energies, which are extrapolated from a Gaussian smearing of 0.2 eV. Each energy had a search for lower electronic states. rev-vdW-DF2's also tested for a magnet, and the other methods have spin only where it found one. Wavenumbers are with the slab held still, so by the reduced mass the stretch of a bond to one of its atoms is too low, by up to about half where that atom is much the lighter. Reactants and products are each at their lowest found, and apart, from runs that aren't among those timed here. Atoms count as bonded within 1.22 times the sum of their covalent radii plus 0.1 Å, and hollows of different stacking aren't told apart.", "search": "The learned potential PET-MAD began 32 scans, and refined the lowest, which it also tried at 24 other places. Another learned potential climbed from 32 copies of the lowest tops. DFT tried 3 of the lowest paths, and a lower one may exist. Moves between sites and conformers are taken to be faster than the step. One calculator jumped between all these structures, which is the likely cause of any warning on its trajectory's energy.", "known_errors": ["Against 15 barriers of small molecules on Ru, Rh, Ir and NiAl, derived from measurements (three are those of functionals that match molecular beams, one of them RPBE), the mean absolute error was 0.41 eV (46% of the mean size) in rev-vdW-DF2, 0.50 (55%) in r²SCAN+rVV10, 0.35 (39%) in optB88-vdW and 0.16 (18%) in RPBE. On average rev-vdW-DF2 put the 7 from the gas 0.56 eV (77%) too low, the 5 splittings on the surface 0.29 eV (31%) too low and the 3 recombinations 0.28 eV (22%) too high. In rev-vdW-DF2, 29 differences between them of over 0.2 eV (0.87 on average) were 58% off, and 86% had the right sign. So rev-vdW-DF2 missed our pass mark (0.2 eV and 25%, with differences under 50% off and 85% right in sign). RPBE met it. Trends between faces are barely tested. No measured case had a halogen, a precursor or a large ligand, or was on Mo or a silicide.", "In all 26 whole reactions that were checked against tabulated enthalpies (of metal halides, carbonyls and RuO₄), all four methods put the way from the gaseous precursor to the film too far uphill, by a mean 1.6 to 1.9 eV a molecule (47% to 57% of the mean size). Their spread doesn't show this error, and how it's shared among the steps is unknown.", "A random 162 steps were searched again on PET-MAD alone, about three times as hard and from another seed. In rev-vdW-DF2 its top was over 0.1 eV lower (about 14% of a typical barrier) in 24, and that much higher in 11. Only 10 of the lower ones were converged saddles that lead to the products, and those were at most 0.5 eV lower.", "As a test of the program alone, VASP made r²SCAN+rVV10 single points on the same structures for 1099 steps of smaller fragments without spin. Its barriers differed from our DFT code's by a mean 0.004 eV (0.6% of their mean size), and by at most 0.03."], "outcome": "On the lowest proposed path DFT couldn't converge this step's saddle, so the barrier is only an estimate, which may be too high or too low. The top is no stationary point: DFT relaxed it with its reacting coordinates held where PET-MAD's path was highest, and with springs on any other bond within the adsorbate that was about to part. ", "reaction_energy_eV": {"rev-vdW-DF2": 0.29, "r²SCAN+rVV10": 0.32, "optB88-vdW": 0.23, "RPBE": 0.0, "range": "0.32 eV, 152% of their mean size (0.09 eV without RPBE)", "signs": "too near zero to tell"}, "in_rev-vdW-DF2": {"apart": {"Ir(cyclo[CCHCHCHCH])(cod)*": "Ir to 4 Ir; C to 1 Ir (×5)", "Ir(cod)*": "Ir to 4 Ir", "cyclo[CCHCHCHCH]*": "C to 1 Ir (×5)"}, "at_the_top": {"bonds_to_the_slab_Å": {"Ir1–Ir(s)": [2.68, 2.7, 2.7, 2.72], "C22–Ir(s)": [2.01], "C23–Ir(s)": [2.15], "C25–Ir(s)": [2.31], "C27–Ir(s)": [2.32], "C29–Ir(s)": [2.15]}, "own_bonds_Å": {"Ir1–C2": 2.19, "Ir1–C4": 2.19, "C2–C4": 1.42, "C4–C6": 1.52, "C6–C9": 1.54, "Ir1–C12": 2.18, "C9–C12": 1.51, "Ir1–C14": 2.2, "C12–C14": 1.42, "C14–C16": 1.52, "C2–C19": 1.51, "C16–C19": 1.54, "C22–C23": 1.49, "C23–C25": 1.48, "C25–C27": 1.43, "C22–C29": 1.49, "C27–C29": 1.48}, "bader_charge_e": 0.04, "bader_charges_e": {"Ir1": 0.28, "C2": -0.08, "C4": -0.09, "C6": 0.05, "C9": 0.06, "C12": -0.09, "C14": -0.08, "C16": 0.05, "C19": 0.05, "C22": -0.18, "C23": -0.11, "C25": -0.09, "C27": -0.09, "C29": -0.1}, "work_function_eV": {"clean": 5.81, "with_it": 4.68}, "d_band_centre_of_the_bonded_atoms_when_clean_eV": -2.03, "largest_move_of_a_slab_atom_Å": 0.16, "wavenumbers_cm-1": "64i 50 58 67 99 100 105 113 173 182 196 236 241 285 294 336 362 369 432 446 464 493 553 591 605 671 678 747 747 757 773 780 791 804 815 823 854 856 875 878 919 935 956 962 963 971 984 995 1028 1052 1075 1078 1144 1160 1169 1194 1197 1203 1216 1226 1280 1281 1284 1313 1320 1336 1347 1351 1407 1417 1436 1438 1442 1462 2899 2899 2934 2946 2951 2961 2980 2981 2989 2996 3008 3020 3023 3025 3099 3111", "structure_Å": "Ir1 0.00 0.00 1.92; C2 -0.21 -1.80 3.13; H3 -0.68 -2.59 2.53; C4 -1.08 -0.80 3.65; H5 -2.13 -0.88 3.34; C6 -0.82 -0.05 4.95; H7 -0.25 -0.70 5.63; H8 -1.78 0.15 5.44; C9 -0.07 1.28 4.72; H10 -0.81 2.08 4.57; H11 0.51 1.56 5.61; C12 0.83 1.25 3.50; H13 1.06 2.23 3.07; C14 1.76 0.21 3.22; H15 2.61 0.48 2.58; C16 1.99 -0.99 4.12; H17 3.05 -1.28 4.05; H18 1.82 -0.70 5.17; C19 1.11 -2.20 3.74; H20 1.64 -2.81 2.99; H21 0.94 -2.86 4.61; C22 -1.95 1.95 1.84; C23 -1.70 3.40 2.03; H24 -0.83 3.75 2.60; C25 -3.02 4.03 2.21; H26 -3.16 5.02 2.64; C27 -4.03 3.02 2.21; H28 -5.03 3.15 2.64; C29 -3.40 1.69 2.04; H30 -3.75 0.82 2.61; Ir(s) -1.34 1.34 0.02; Ir(s) -1.32 -1.40 0.03; Ir(s) 1.41 1.32 0.03; Ir(s) 1.41 -1.40 0.05; Ir(s) -1.30 4.06 0.03; Ir(s) -4.08 4.08 0.15; Ir(s) -4.06 1.30 0.03"}}, "notes": ["Whatever has over nine atoms other than H is in a wider cell than the rest. Each energy is taken against its own cell's clean slab."], "doubts": ["Some of these results are doubtful; see the notes after them."], "notes_on_the_results": {"doubts": ["Ir(cyclo[CCHCHCHCH])(cod)* has a ring that lies on the slab, and holds its Ir by only one carbon, so it's well on the way to splitting."]}, "run_times": ["a search for a fragment's poses with the learned potential PET-MAD (155 atoms): 1,879 s on 16 vCPUs (AMD EPYC).", "a search for a step's saddles with the learned potential PET-MAD (155 atoms): 1,255 s on 16 vCPUs (Intel Xeon).", "rev-vdW-DF2 search for a saddle and its ends in our DFT code, with the learned potential PET-MAD choosing the steps (155 atoms): 18,773 s on 16 vCPUs (Intel Xeon).", "rev-vdW-DF2 relaxation of a slab in our DFT code (125 atoms): 186 s on 16 vCPUs (Intel Xeon).", "a run of our DFT code that needed more memory, 2 runs (125 to 155 atoms): 209 to 365 s each on 16 vCPUs (AMD EPYC, Intel Xeon).", "rev-vdW-DF2 single point on a slab in our DFT code, with a search for lower electronic states, 2 runs (125 to 155 atoms): 435 to 1,316 s each on 32 vCPUs (AMD EPYC, Intel Xeon).", "r²SCAN+rVV10 single point on a slab in our DFT code, with a search for lower electronic states, 2 runs (125 to 155 atoms): 524 to 589 s each on 16 vCPUs (AMD EPYC).", "optB88-vdW single point on a slab in our DFT code, with a search for lower electronic states, 2 runs (125 to 155 atoms): 178 to 336 s each on 16 vCPUs (AMD EPYC, Intel Xeon).", "RPBE single point on a slab in our DFT code, with a search for lower electronic states, 2 runs (125 to 155 atoms): 165 to 393 s each on 16 vCPUs (AMD EPYC, Intel Xeon).", "rev-vdW-DF2 single point on a slab in our DFT code, with a search for lower electronic states (125 atoms): 92 s on 16 vCPUs (AMD EPYC).", "searches for saddles and their ends with a learned potential, and not DFT (155 atoms): 26 s on one shared H100.", "rev-vdW-DF2 force constants of an adsorbate by finite differences in our DFT code, 5 runs (155 atoms): 1,774 to 3,874 s each on 16 vCPUs (AMD EPYC, Intel Xeon)."]}